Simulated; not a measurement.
{"formula": "Ni9Sn2Ge", "space_group": "P4/mmm", "property": "relaxed structure and formation energy", "method": {"name": "r²SCAN", "program": "dft", "known_error": "On magnetic metals in our tests, it missed measured formation enthalpies by 0.08 eV per atom and volumes by 2% on average. Its competing phases and elements may have used any of our builds. Put on one zero, their energies agreed within 0.13 meV per atom in nine of ten, but about one magnetic run in fifty ended in another state."}, "notes": ["A learned potential took the relaxation's first steps, and DFT finished it. No distortion of lower symmetry was looked for, except any that an order of spins or orbitals brings, so the crystal may be unstable against one.", "The values with spin–orbit coupling rest on a further run, with no atom moved and the spins started along c. All the others leave it out.", "The hull is built from a list of measured and predicted phases of these elements, in the same method. Most of those were relaxed by a learned potential and then loosely by DFT, which in a few left the potential's cell as it was.", "In our tests the cohesive energies of 22 transition metals missed by 0.4 eV per atom on average, and a compound carries its elements' errors in proportion.", "The states at the Fermi level are averaged over about 0.1 eV.", "A label such as Ni1 counts that element's sites, in the structure's order.", "The formation energy is relative to ferromagnetic fcc Ni, grey Sn and diamond Ge.", "Our list of phases has no other structure of this formula, so none was compared.", "r²SCAN puts grey tin, the reference for Sn, about 0.1 eV per atom too far below white tin, the metal (against the real difference in Mehl et al., arXiv:2010.07168). So a metal's formation energy can be about 0.1 eV too high for each Sn atom, as our fit to measured intermetallics also finds, with a wide scatter. That changes its energy above the hull only where elemental Sn is a competing phase."], "caution": "Some of these results are doubtful; see the notes after them.", "structure": {"cell": {"a": 3.646, "c": 10.867}, "sites": [["Ni", "1a", 0, 0, 0], ["Ni", "2e", 0, 0.5, 0.5], ["Ni", "2g", 0, 0, 0.328], ["Ni", "4i", 0, 0.5, 0.1549], ["Sn", "2h", 0.5, 0.5, 0.3286], ["Ge", "1c", 0.5, 0.5, 0]], "relaxed_in": "r²SCAN", "before_relaxation": {"source": "a calculated one from the Alexandria database", "space_group": "P4/mmm", "cell": {"a": 3.69, "c": 11.005}, "sites": [["Ni", "1a", 0, 0, 0], ["Ni", "2e", 0, 0.5, 0.5], ["Ni", "2g", 0, 0, 0.3282], ["Ni", "4i", 0, 0.5, 0.1552], ["Sn", "2h", 0.5, 0.5, 0.3285], ["Ge", "1c", 0.5, 0.5, 0]]}}, "values": {"formation_energy_eV_per_atom": -0.162, "energy_above_hull_meV_per_atom": 9, "cohesive_energy_eV_per_atom": 4.52, "band_gap_eV": 0.0, "states_at_fermi_level_per_eV_per_atom": 0.46, "unenhanced_sommerfeld_coefficient_mJ_per_K2_per_mol_of_atoms": 1.09, "density_g_per_cm3": 9.63, "volume_Å3_per_atom": 12.04, "magnetic_order": "ferromagnetic", "kind_of_order_is_decided_in_this_method": false, "net_moment_μB_per_formula_unit": 0.43, "formation_energy_with_spin_orbit_eV_per_atom": -0.161, "band_gap_with_spin_orbit_eV": 0.0, "states_at_fermi_level_with_spin_orbit_per_eV_per_atom": 0.47, "dimensions_of_bonding": 3, "is_polar": false, "nearest_neighbours_Å": {"Ni–Ge": 2.48, "Ni–Ni": 2.48, "Ni–Sn": 2.58}, "neighbours": {"Ni1": "8 Ni at 2.48 Å and 4 Ge at 2.58 Å [cuboctahedron]", "Ni2": "8 Ni (4 at 2.58 and 4 at 2.61 Å) and 4 Sn at 2.61 Å [cuboctahedron]", "Ni3": "4 Sn at 2.58 Å and 8 Ni (4 at 2.61 and 4 at 2.62 Å) [cuboctahedron]", "Ni4": "8 Ni (2 at 2.48, 4 at 2.58 and 2 at 2.62 Å), 2 Ge at 2.48 Å and 2 Sn at 2.62 Å [cuboctahedron]", "Sn": "12 Ni (4 at 2.58, 4 at 2.61 and 4 at 2.62 Å) [cuboctahedron]", "Ge": "12 Ni (8 at 2.48 and 4 at 2.58 Å) [cuboctahedron]"}, "shortest_distances_of_other_pairs_Å": {"Sn–Ge": 3.57, "Sn–Sn": 3.65, "Ge–Ge": 3.65}, "lowest_mixture_of_other_formulas": [{"formula": "Ni3Sn2", "space_group": "Pnma", "share_of_atoms": 0.417, "formation_energy_eV_per_atom": -0.215, "structure_is_from": "the Materials Project"}, {"formula": "Ni3Ge", "space_group": "Pm-3m", "share_of_atoms": 0.333, "formation_energy_eV_per_atom": -0.244, "structure_is_from": "the Materials Project"}, {"formula": "Ni", "share_of_atoms": 0.25}], "energy_above_that_mixture_meV_per_atom": 9}, "notes_on_the_results": {"notes": ["The relaxed crystal is itself among the listed phases, one from Alexandria.", "The magnetic order is undecided, since the lowest states are too close to rank with confidence. DFT often gives a metal weak moments that the real one lacks, so this one's may not be real."]}, "run_times": {"relaxation_and_ground_state": ["The learned potential PET-OMat, first guess at the structure, which DFT may not use (12 atoms): 14 s on 4 vCPUs (AMD EPYC).", "r²SCAN single point, 3 runs (12 atoms): from 14 s (100 k-points, spin-polarised) to 30 s (256 k-points, spin-polarised, light settings) on 4 vCPUs (AMD EPYC), summing to 60 s.", "r²SCAN single point, 9 runs (spin-polarised): from 13 s (12 atoms, 588 k-points) to 1.9 min (48 atoms, 64 k-points, light settings) on 16 vCPUs (AMD EPYC), summing to 5.2 min.", "r²SCAN relaxation (12 atoms, 256 k-points, spin-polarised, 5 steps): 19 s on 16 vCPUs (AMD EPYC).", "r²SCAN single point with band energies (12 atoms, 784 k-points, bands at 156 k-points, spin-polarised): 34 s on 16 vCPUs (AMD EPYC).", "r²SCAN single point with density of states (12 atoms, 128 k-points, 1,024-point k-mesh for the density of states, spin-polarised): 21 s on 16 vCPUs (AMD EPYC).", "r²SCAN+SOC single point with density of states (12 atoms, 128 k-points, 1,024-point k-mesh for the density of states): 47 s on 16 vCPUs (AMD EPYC).", "Together these used 2.0 vCPU-hours."]}}